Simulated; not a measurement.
{"formula": "SrZrV2O8", "space_group": "C2/m", "property": "effective masses", "method": {"name": "r²SCAN without spin–orbit coupling or phonons, as the bare bands' conductivity masses, averaged over each edge's carriers at 300 K", "program": "The DFT code and BoltzTraP2 26.3.1", "known_error": "In our tests against HSE06 with spin–orbit coupling, r²SCAN's mean masses were 8% off for the electrons of 12 semiconductors and 13% off for the holes of nine, which were mostly too light."}, "notes": ["A carrier's mass is the harmonic mean over directions.", "The distance to the next band is the least at one k-point, among the states within 0.1 eV of the edge.", "Coordinates of k are in the reciprocal axes of the conventional cell.", "The remaining notes are on the crystal's structure and ground state.", "In our tests on thirteen oxides of pentavalent V, the gap in r²SCAN was from 13% narrower than the measured one to 30% wider, and more often wider."], "structure": {"cell": {"a": 8.75, "b": 5.747, "c": 7.368, "beta": 91.09}, "sites": [["Sr", "2a", 0, 0, 0], ["Zr", "2c", 0, 0, 0.5], ["V", "4i", 0.3661, 0, 0.7278], ["O", "4i", 0.2318, 0, 0.5587], ["O", "4i", 0.2865, 0, 0.9282], ["O", "8j", 0.025, 0.2457, 0.2911]], "relaxed_in": "r²SCAN", "starting_structure": "a calculated one, made by putting other elements into a structure from the Materials Project or the Crystallography Open Database and relaxing it with the learned potential PET-OMat"}, "values": {"electron_mass_mₑ": 1.3, "electron_masses_by_direction_mₑ": {"along b": 0.77, "along a": 1.2, "along c": 4.8}, "electron_density_of_states_mass_mₑ": 1.5, "effective_density_of_conduction_states_at_300_K_per_cm3": 4.5e+19, "conduction_bottom_at": "Γ", "distance_to_the_next_conduction_band_eV": 0.38, "hole_mass_mₑ": 2.4, "hole_masses_by_direction_mₑ": {"along b": 1.3, "at 10° from [10−1]": 2.5, "along [101]": 8.9}, "hole_density_of_states_mass_mₑ": 3.1, "effective_density_of_valence_states_at_300_K_per_cm3": 1.4e+20, "valence_top_at": "zone-boundary point k = (0, 0, 0.5)", "distance_to_the_next_valence_band_eV": 0.06}, "ground_state": {"method": "r²SCAN", "program": "dft", "energy_above_hull_meV_per_atom": 4, "magnetic_order": "none"}, "run_times": {"this_property": ["r²SCAN single point with band energies (12 atoms, 48 k-points, bands at 82 k-points): 18 s on 4 vCPUs (AMD EPYC).", "r²SCAN single point with band energies, 4 runs (12 atoms, 48 k-points): from 10 s to 16 s (both of those: bands at 320 k-points) on 16 vCPUs (AMD EPYC), summing to 52 s.", "BoltzTraP2, band interpolation and Boltzmann transport (12 atoms, 6 bands, 594 irreducible k-points): 9 s on 4 vCPUs (AMD EPYC).", "Together these used 16 vCPU-minutes."]}}